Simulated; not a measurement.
{"formula": "GdNi4As2", "space_group": "P4_2/mnm", "property": "plasma frequency and Fermi velocity", "method": {"name": "r²SCAN", "program": "The DFT code and BoltzTraP2 26.3.1", "known_error": "In our tests on 28 metals, its plasma frequencies missed the measured ones by 13% in the median and were mostly too high, most of all in the magnets Fe and FeSn, at 1.7 and 2.6 times the measured."}, "notes": ["BoltzTraP2 interpolated the bands from 3168 irreducible k-points. The sums over the Fermi surface are at 300 K, without spin–orbit coupling. The plasma frequency is Drude's, unscreened. All electrons are taken to have one mean free path λ, which isn't calculated. Correlations that make electrons heavier are left out.", "These are the figures of the magnetic order that is given, and can change much with that order.", "The remaining notes are on the crystal's structure and ground state.", "A non-collinear magnetic order, of which none was calculated, may be lower.", "r²SCAN can choose the wrong magnetic order in a metal."], "values": {"plasma_frequency_eV": 2.75, "rms_fermi_velocity_1e5_m_per_s": 2.46, "resistivity_times_mean_free_path_1e-16_ohm_m2": 17.7, "lowest_plasma_frequency_eV": 2.37, "highest_plasma_frequency_eV": 3.4, "resistivity_times_mean_free_path_along_best_axis_1e-16_ohm_m2": 13.0, "resistivity_times_mean_free_path_along_worst_axis_1e-16_ohm_m2": 21.5}, "structure": {"cell": {"a": 7.253, "c": 3.731}, "sites": [["Gd", "2a", 0, 0, 0], ["Ni", "8i", 0.153, 0.5872, 0], ["As", "4f", 0.2812, 0.2812, 0]], "relaxed_in": "r²SCAN", "starting_structure": "a calculated one from the Open Quantum Materials Database"}, "ground_state": {"method": "r²SCAN", "program": "dft", "energy_above_hull_meV_per_atom": 15, "magnetic_order": "antiferromagnetic"}, "notes_on_the_results": {"notes": ["The plasma frequency is 2.37 eV in the ab plane and 3.40 along c, with a root mean square of 2.75. On their own k-mesh, these sums have 0.67 states per eV and atom at the Fermi level.", "The resistivity times λ is 21.5 × 10⁻¹⁶ Ω m² in the ab plane and 13.0 along c, with a harmonic mean of 17.7."]}, "run_times": {"this_property": ["r²SCAN single point with band energies, 19 runs (14 atoms, 512 k-points, spin-polarised): from 37 s (bands at 81 k-points) to 96 s (bands at 320 k-points) on 16 vCPUs (AMD EPYC), summing to 19 min.", "BoltzTraP2, band interpolation and Boltzmann transport, 4 runs (14 atoms, 16 bands): from 5 s (81 irreducible k-points) to 14 s (1,142 irreducible k-points) on 4 vCPUs (AMD EPYC), summing to 31 s.", "BoltzTraP2, band interpolation and Boltzmann transport (14 atoms, 16 bands, 3,168 irreducible k-points): 43 s on 32 vCPUs (AMD EPYC).", "Together these used 5.5 vCPU-hours."]}}